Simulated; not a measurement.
{"material": "amorphous Ge₄₀Sb₂₀Se₄₀", "family": "selector and phase-change alloys", "design": {"base": "Sb", "second": "Ge", "second_percent": 40, "third": "Se", "third_percent": 40, "fourth": null, "fourth_percent": 0}, "nominal_atomic_percent": {"Ge": 40.0, "Sb": 20.0, "Se": 40.0}, "method": "One cell of this glass, which learned potentials quenched from the melt and DFT then relaxed. One cell's values scatter about the glass's. The melts were cooled under a load, which was chosen to bring six trial glasses near their measured densities. So fast a quench leaves more disorder than a real glass has, and the composition may really crystallise or unmix. VASP then calculated the cells in r²SCAN+rVV10 at one k-point, without spin. A cell counts as relaxed if no force is over 0.15 eV/Å. A learned potential proposes how the ions follow a strain or a field, and directions in which it slides are pinned. That can leave one cell's modulus a fifth too high. The moduli are Voigt's averages, an upper bound. Neighbours are counted within 0.4 Å of the sum of their covalent radii but not across four-membered rings, and their means are over the atoms. The mean bond length averages each kind of bond's median. The formation energy is from the elements' crystals and molecules, whose runs had their own cutoff and k-meshes, with no correction. The electrons' responses are plain r²SCAN's. The spectrum is of independent electrons on a finer mesh, with the empty bands raised by HSE06's shift. Tauc's line is fitted where α is 100,000 to 400,000 per cm. The index is at 1550 nm, from that spectrum alone. The index leaves out the defects' absorption, below the Tauc gap or under 0.25 eV in r²SCAN. A nearly gapless cell's index can be a fifth from the others'.", "check_against_measurements": {"summary": "Against measurements on chalcogenide films and glasses, this method's mean error, and its root-mean-square error in a change, were: density 3% low and 4% (32 cases, and 1 with no value); Young's modulus 14% low and 20% (32 cases); index 7% high and 11% (18 cases); dielectric constant κ 4% high and 24% (8 cases, and 2 with no value); Tauc gap 22% low and 29% (27 cases). Over amorphous materials of all sorts, they were 1% high and 2% for 50 bond lengths, and 1% high and 13% for 53 coordination numbers. Between like materials the Tauc gap did no better than predicting no change. There were too few cases to judge dielectric constant κ. No formation energy or thermal conductivity was compared.", "properties": {"density": {"bar": "met", "least_change_taken_as_resolved": "10%"}, "Young's modulus": {"bar": "missed, with an error in a change of 20%, against a bar of 13% and 44% for predicting no change", "least_change_taken_as_resolved": "22%"}, "refractive index": {"bar": "missed, with an error in a change of 11%, against a bar of 3.5% and 22% for predicting no change", "least_change_taken_as_resolved": "13%"}, "mean bond length": {"bar": "missed, with an error in a change of 2.7% among films, against a bar of 2% and 22% for predicting no change", "least_change_taken_as_resolved": "4%"}, "mean coordination number": {"bar": "missed, with an error in a change of 13% (15% among films), against a bar of 10% and 69% for predicting no change", "least_change_taken_as_resolved": "17%"}}, "failed": {"Tauc gap, between like materials": "an error in a change of 29%, against a bar of 9% and 24% for predicting no change"}}, "atoms_in_the_cell": {"Ge": 40, "Sb": 20, "Se": 40}, "density_g_per_cm3": 5.187, "youngs_modulus_gpa": 33.88, "mean_coordination": 3.04, "mean_bond_length_angstrom": 2.573, "formation_energy_ev_per_atom": -0.067, "bulk_modulus_gpa": 27.032, "shear_modulus_gpa": 13.121, "failures": [], "structure_from_the_learned_potential": {"cubic_cell_side_angstrom": 13.988, "positions_angstrom": {"Ge": [[0.208, 4.077, 2.849], [13.221, 2.254, 1.376], [3.078, 3.78, 12.562], [7.635, 3.93, 7.947], [0.881, 7.46, 7.693], [7.103, 7.42, 0.311], [12.778, 0.088, 12.435], [5.184, 11.446, 13.918], [5.767, 9.07, 10.845], [13.308, 9.7, 12.089], [6.566, 12.094, 9.229], [9.497, 4.349, 0.266], [9.481, 6.854, 13.846], [1.542, 1.076, 10.184], [6.582, 9.51, 13.129], [10.792, 2.68, 11.356], [2.804, 12.302, 13.29], [6.786, 9.085, 6.86], [5.0, 9.302, 3.211], [13.654, 6.185, 13.921], [11.833, 0.454, 8.625], [10.321, 4.209, 2.656], [3.357, 8.78, 5.008], [8.539, 13.811, 0.781], [3.666, 1.751, 0.024], [2.35, 1.429, 4.189], [6.332, 4.068, 4.393], [12.925, 8.526, 0.362], [12.816, 0.39, 6.356], [8.18, 1.459, 8.202], [8.661, 4.927, 4.393], [2.1, 10.559, 1.276], [13.794, 5.086, 10.175], [1.986, 1.781, 7.84], [3.23, 10.761, 7.547], [6.052, 1.532, 12.976], [3.096, 6.39, 12.957], [4.452, 1.823, 7.255], [5.884, 5.43, 11.18], [6.575, 7.461, 2.739]], "Sb": [[12.058, 3.967, 13.511], [5.234, 4.385, 6.806], [1.276, 0.454, 0.472], [11.321, 10.398, 8.977], [6.045, 1.558, 3.353], [9.483, 10.344, 1.696], [12.007, 11.928, 1.78], [1.029, 7.24, 4.987], [12.164, 6.343, 5.978], [0.411, 3.853, 7.071], [11.678, 9.114, 5.239], [9.671, 12.909, 8.903], [11.093, 1.642, 2.975], [13.808, 9.748, 2.528], [2.06, 4.512, 4.827], [8.296, 5.465, 10.049], [13.376, 10.839, 6.943], [8.971, 12.446, 6.088], [9.037, 10.511, 12.735], [5.153, 11.954, 2.588]], "Se": [[1.911, 5.408, 8.696], [10.827, 8.018, 1.511], [1.269, 9.561, 8.755], [10.055, 8.217, 11.954], [9.501, 4.726, 6.604], [7.692, 12.597, 2.789], [11.635, 2.769, 9.084], [0.927, 2.948, 11.59], [7.51, 8.744, 9.264], [4.258, 7.135, 10.612], [3.249, 13.815, 11.168], [2.305, 10.891, 5.124], [12.643, 7.141, 8.548], [10.396, 0.419, 11.934], [11.851, 12.578, 5.191], [8.46, 3.166, 11.333], [5.947, 5.403, 13.599], [6.801, 13.058, 13.0], [1.193, 13.904, 6.548], [8.452, 7.318, 4.171], [13.618, 13.475, 10.036], [12.364, 2.389, 5.17], [5.083, 5.638, 3.084], [3.834, 2.639, 2.304], [12.305, 5.603, 3.117], [4.297, 8.473, 7.248], [0.75, 6.76, 11.808], [4.646, 3.469, 10.682], [4.508, 10.963, 10.209], [4.36, 0.361, 5.352], [7.449, 2.096, 1.054], [12.242, 11.735, 13.119], [9.81, 9.421, 7.086], [1.786, 10.093, 12.74], [1.507, 5.438, 1.273], [5.905, 0.679, 8.906], [1.528, 13.536, 2.863], [6.313, 11.58, 6.822], [8.299, 0.998, 5.785], [3.514, 8.569, 1.489]]}}, "structure_relaxed_by_dft": {"cubic_cell_side_angstrom": 13.961, "positions_angstrom": {"Ge": [[0.159, 4.007, 2.795], [13.233, 2.086, 1.35], [3.145, 3.698, 12.511], [7.533, 3.928, 7.979], [0.782, 7.487, 7.692], [7.124, 7.425, 0.324], [12.81, 0.114, 12.563], [5.261, 11.469, 13.939], [5.779, 9.079, 10.811], [13.44, 9.683, 11.994], [6.529, 12.026, 9.022], [9.382, 4.37, 0.25], [9.485, 6.857, 13.763], [1.493, 1.038, 10.182], [6.591, 9.501, 13.086], [10.8, 2.745, 11.39], [2.969, 12.26, 13.109], [6.551, 8.948, 6.793], [5.056, 9.346, 3.324], [13.606, 6.16, 13.793], [11.776, 0.365, 8.691], [10.253, 4.254, 2.639], [3.326, 8.649, 5.022], [8.614, 13.733, 0.945], [3.874, 1.682, 13.929], [2.261, 1.451, 4.079], [6.335, 4.074, 4.421], [12.939, 8.517, 0.298], [12.719, 0.428, 6.379], [8.173, 1.459, 8.233], [8.655, 4.947, 4.441], [2.257, 10.508, 1.338], [13.703, 5.162, 10.167], [1.932, 1.802, 7.852], [3.036, 10.841, 7.58], [6.293, 1.561, 12.939], [3.153, 6.289, 13.044], [4.388, 1.835, 7.279], [5.895, 5.478, 11.151], [6.632, 7.532, 2.749]], "Sb": [[11.971, 3.936, 13.598], [5.18, 4.383, 6.811], [1.541, 0.308, 0.3], [11.238, 10.306, 8.883], [6.02, 1.531, 3.381], [9.465, 10.347, 1.643], [12.026, 11.897, 1.74], [0.88, 7.186, 4.965], [12.092, 6.274, 5.846], [0.416, 3.88, 7.016], [11.535, 9.067, 5.152], [9.589, 12.778, 9.073], [11.036, 1.699, 2.968], [13.856, 9.759, 2.473], [2.035, 4.495, 4.755], [8.285, 5.568, 9.984], [13.242, 10.816, 6.79], [8.869, 12.378, 6.165], [9.043, 10.535, 12.618], [5.06, 12.012, 2.593]], "Se": [[1.832, 5.406, 8.69], [10.825, 8.065, 1.46], [1.182, 9.538, 8.852], [10.079, 8.239, 11.87], [9.415, 4.724, 6.67], [7.647, 12.463, 2.862], [11.703, 2.726, 9.147], [0.961, 2.972, 11.558], [7.475, 8.747, 9.196], [4.245, 7.164, 10.658], [3.319, 13.809, 11.082], [2.298, 10.82, 5.092], [12.498, 7.066, 8.481], [10.386, 0.56, 12.168], [11.771, 12.585, 5.169], [8.476, 3.241, 11.267], [5.919, 5.41, 13.578], [6.924, 13.014, 13.026], [1.142, 13.942, 6.455], [8.566, 7.336, 4.1], [13.591, 13.363, 10.112], [12.125, 2.454, 5.25], [5.105, 5.752, 3.225], [3.871, 2.657, 2.217], [12.275, 5.625, 3.0], [4.139, 8.557, 7.372], [0.791, 6.817, 11.741], [4.727, 3.479, 10.618], [4.536, 10.967, 10.166], [4.252, 0.435, 5.332], [7.546, 2.066, 1.132], [12.237, 11.676, 13.068], [9.716, 9.242, 7.042], [1.949, 10.032, 12.733], [1.45, 5.43, 1.235], [5.886, 0.608, 8.824], [1.637, 13.433, 2.739], [6.212, 11.503, 6.616], [8.291, 0.959, 5.81], [3.498, 8.438, 1.681]]}}, "run_times": ["melt and quench on a learned NEP in LAMMPS, and an anneal on PET-MAD-S 1.6, 6 runs (100 atoms): 1,346 to 2,042 s each on 4 vCPUs (AMD EPYC).", "r²SCAN+rVV10 relaxation in VASP, 6 runs (100 atoms): 327 to 1,135 s each on 16 vCPUs (AMD EPYC, Intel Xeon).", "r²SCAN response to a field in VASP, 4 runs (100 atoms): 1,589 to 2,535 s each on 16 vCPUs (AMD EPYC, Intel Xeon).", "r²SCAN+rVV10 force constants in VASP, 4 runs (100 atoms): 450 to 652 s each on 16 vCPUs (AMD EPYC, Intel Xeon).", "r²SCAN+rVV10 elastic constants in VASP, 6 runs (100 atoms): 755 to 1,497 s each on 16 vCPUs (AMD EPYC).", "HSE06 levels in VASP, 4 runs (100 atoms): 158 to 273 s each on 16 vCPUs (AMD EPYC).", "r²SCAN optical spectrum in VASP, 4 runs (100 atoms): 507 to 671 s each on 16 vCPUs (AMD EPYC, Intel Xeon)."]}